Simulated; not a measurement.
{"formula": "ScO2", "space_group": "C2/m", "property": "point defect", "of": {"defect": "interstitial H"}, "method": {"name": "r²SCAN supercell at one k-point, searched from several starting structures in PBEsol, corrected for its size, and set against HSE06's band edges", "program": "VASP 6.6.1, with our DFT code for the band edges and the permittivity, and pydefect 0.10.1 for the correction", "known_error": "Hydrogen's levels were 0.07 eV from measured ones on average in eight semiconductors, though in wide gaps it came out deep where a shallow state is also seen; formation energies were 0.5 eV off for Schottky and Frenkel pairs, nearly all in halides, and a like calculation of neutral oxygen vacancies was 0.8 eV off."}, "notes": ["Charges from +1 to −1 were calculated, in a supercell of 96 atoms whose images lie 10.7 Å apart. There, at one mean-value k-point, away from Γ, VASP relaxed 13 defect structures with PBEsol, and then, with r²SCAN, the best at each charge that the defect held. A relaxation stops, often at its first step in the second functional, once it is predicted to gain under 4 meV more in the first or 8 meV in the second, and that gain is counted. One that runs out of steps may have up to 50 meV left. The size correction (after Kumagai and Oba) uses a static permittivity of 12.0 to 13.6 by axis.", "Only its likeliest places were calculated, so a lower one may have been missed. Only the nearest neighbours are listed, so longer bonds may be left out. HSE06 often makes so wide a gap too narrow, by a few tenths of an eV or, in the widest, by over 2 eV, so levels may lie further from one edge or both than is given, and one just inside the true gap may be missed. The edges' error also passes into the formation energies of charged states, and of those with a shallow or localised carrier.", "The remaining notes are on the crystal's structure and ground state.", "The gap in r²SCAN is typically 20 to 30% too narrow, by our tests."], "caution": "Some of these results are doubtful; see the notes after them.", "structure": {"cell": {"a": 6.569, "b": 3.368, "c": 5.746, "beta": 95.8}, "sites": [["Sc", "4i", 0.1784, 0, 0.2254], ["O", "4i", 0.1426, 0, 0.8536], ["O", "4i", 0.4012, 0, 0.5452]], "relaxed_in": "r²SCAN", "starting_structure": "a calculated one from the Open Quantum Materials Database"}, "values": {"host_band_gap_eV": 5.32, "stable_charges": [1, -1], "transition_levels": [{"charges": "+1/-1", "above_valence_band_eV": 3.32, "below_conduction_band_eV": 2.0}], "formation_energy_with_fermi_level_at_valence_band_top_eV": {"+1": -0.18, "-1": 6.46}, "formation_energy_with_fermi_level_in_mid_gap_eV": 2.48, "growth_for_these_energies": {"chemical_potentials_from_elements_at_0_K_eV": {"H": -1.62}, "in_equilibrium_with": ["the phases into which the crystal would decompose, in its place", "solid Sc₂O₃ from the Materials Project", "solid ScO(OH) from the Materials Project"]}}, "ground_state": {"method": "r²SCAN", "program": "our DFT code", "energy_above_hull_meV_per_atom": 77, "magnetic_order": "none"}, "notes_on_the_results": {"notes": ["Aligned by the mean electrostatic potential, HSE06's valence-band top lies 0.81 eV below r²SCAN's, and its conduction-band bottom 0.56 eV above r²SCAN's, whose gap is 3.94 eV with the supercell's settings. Unless it is said below, a deep level stays put while those edges move, so its depth changes by that edge's shift.", "The level (+1/−1) takes more than one electron at once (negative U), and there the charge 0 lies 1.07 eV higher.", "At a charge of +1, it has 1 O at 0.98 Å. At a charge of −1, it has 6 Sc at 2.16 to 2.58 Å and 7 O at 2.26 to 2.54 Å.", "By these energies the crystal can't form from O₂ at 1000 K and 1 bar (−1.10 eV for O), so, of the growths that its competing phases allow, the one that needs the least of that gas is taken, whether or not it is the best. These energies put the crystal 73 meV per atom above its competing phases of other formulas, so it is taken as level with them, which narrows the chemical potentials' range or fixes them. From H₂ gas at 1000 K and 1 bar, whatever else that would form, H⁺ costs −1.09 eV with the Fermi level at the valence-band top.", "With the Fermi level at the valence-band top, the formation energy is 4.21 eV at a charge of 0. By these runs that charge is never stable.", "Steam and hydrogen's other gaseous compounds are counted only as solids at 0 K, so in a crystal that hydrogen reduces easily the true formation energy is higher. With the Fermi level less than 0.18 eV above the valence-band top its energy is below zero, so it would form until it had pushed the Fermi level back. No growth is in equilibrium with so unstable a crystal. Its own atoms' chemical potentials are on average 0.07 eV higher than those that are used, and one element's may be many times that, which would shift the formation energies, but not the levels."]}, "run_times": {"this_property": ["Our DFT code, r²SCAN single point (6 atoms, 160 k-points): 4 s on 4 vCPUs (Intel Xeon 6975P-C).", "Our DFT code, HSE06 single point with band energies (6 atoms, 100 k-points, bands at 8 k-points): 19 s on 16 vCPUs (AMD EPYC).", "Our DFT code, r²SCAN single point with band energies (6 atoms, 300 k-points, bands at 4 k-points): 3 s on 4 vCPUs (AMD EPYC 9R45).", "Our DFT code, r²SCAN DFPT Γ-point phonons, permittivity and Born charges with their ground state (6 atoms, 160 k-points, further k-points of its own for the field's response): 13 s on 4 vCPUs (Intel Xeon 6975P-C).", "pydefect, finite-size charge corrections, 13 runs: 2 to 3 s each on 4 vCPUs (AMD EPYC), summing to 31 s.", "Its runs, timed or not, include those on the perfect crystal, and any on an element, but not those behind its hull of competing phases."]}}